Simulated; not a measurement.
{"formula": "CaY2O4", "space_group": "Pnma", "property": "lattice thermal conductivity", "of": {"temperature_K": 300}, "method": {"name": "the phonons' Boltzmann equation with three-phonon, four-phonon and isotope scattering, and wave-like tunnelling between branches, on forces from r²SCAN", "program": "The DFT code, phono3py 4.13 and FourPhonon 1.3, with our own scripts for the force constants", "known_error": "In our test of r²SCAN near 300 K on 44 crystals that are bonded in three dimensions, it lay typically 13% above single crystals' measured values and 50% above polycrystals', and one in ten was off by a factor of 2."}, "notes": ["The crystal is taken as perfectly ordered, and any mixing of its elements on one kind of site, as in a solid solution, would usually lower the conductivity, and greatly if their masses differ widely.", "The conductivity is a mean over directions, for the perfect lattice as it is at 0 K, whether or not that survives to this temperature.", "The force constants were fitted to the forces in 50 randomly displaced supercells, with Born charges found by perturbation theory with r²SCAN.", "The strongest bonds set the cubic forces' share, which says little of a loosely held atom.", "The carriers' medians are weighted by the heat that each mode carries, and that of the free path needn't be the product of the other two. These medians follow whichever modes still carry the heat, so more scattering can raise them.", "The carriers' speed along a direction is only its part that way, and the figures that name no direction are of the mean.", "Branches are counted from the lowest at each wavevector.", "The phonons' mesh has 195 wavevectors, and a listed mode's share of the heat is that of all its equivalent wavevectors together. The modes nearest Γ also stand for the longer waves that the mesh misses, so their shares, and those of the lowest frequencies, depend on the mesh.", "Tunnelling between branches is in the conductivity, and is left out of the shares of the heat and of the medians.", "An element's sites are numbered in the order in which the structure lists them.", "Wavevectors q are in the reciprocal axes of the conventional cell.", "The remaining notes are on the crystal's structure and ground state.", "The gap in r²SCAN is typically 20 to 30% too narrow, by our tests."], "structure": {"cell": {"a": 9.773, "b": 3.37, "c": 11.717}, "sites": [["Ca", "4c", 0.2466, 0.25, 0.1467], ["Y", "4c", 0.0862, 0.25, 0.3885], ["Y", "4c", 0.0718, 0.25, 0.8862], ["O", "4c", 0.0739, 0.25, 0.5831], ["O", "4c", 0.281, 0.25, 0.8128], ["O", "4c", 0.3623, 0.25, 0.5166], ["O", "4c", 0.5055, 0.25, 0.2888]], "relaxed_in": "r²SCAN", "starting_structure": "a calculated one from the Materials Project"}, "values": {"conductivity_W_per_m_K": 2.9, "conductivity_by_axis_W_per_m_K": {"a": 2.1, "b": 4.7, "c": 2.1}, "isotopically_pure_conductivity_W_per_m_K": 3.0, "conductivity_in_100_nm_grains_W_per_m_K": 2.5, "conductivity_by_axis_within_one_100_nm_grain_W_per_m_K": {"a": 1.8, "b": 4.1, "c": 1.7}, "frequency_below_which_heat_is_carried_in_100_nm_grains_cm-1": {"50%": 99, "90%": 263}, "percent_of_heat_by_the_lowest_three_branches_in_100_nm_grains": 39, "lattice_thermal_diffusivity_mm2_per_s": 1.2, "isochoric_heat_capacity_MJ_per_m3_K": 2.49, "heat_carriers": {"median_free_path_nm": 7.2, "median_speed_km_per_s": 3.0, "median_lifetime_ps": 2.1, "percent_of_heat_capacity_that_carries_half_the_heat": 1.3}, "heat_carriers_along_the_best_direction": {"median_speed_km_per_s": 2.3, "median_lifetime_ps": 1.4, "percent_of_heat_capacity_that_carries_half_the_heat": 2.7}, "heat_carriers_along_the_worst_direction": {"median_speed_km_per_s": 2.4, "median_lifetime_ps": 8.7, "percent_of_heat_capacity_that_carries_half_the_heat": 0.19}, "frequency_below_which_heat_is_carried_cm-1": {"50%": 82, "90%": 241}, "percent_of_heat_by_frequency_cm-1": {"0 to 50": 29, "50 to 100": 30, "100 to 150": 17, "150 to 200": 12, "200 to 250": 4, "250 to 300": 3, "300 to 350": 2, "over 350": 5}, "percent_of_heat_by_branch": {"1": 19, "2": 20, "3": 10, "4": 2, "5": 5, "6": 2, "7 to 84": 43}, "modes_that_carry_the_most_heat": [{"branch": 3, "at": "q = (0, 1/13, 0)", "equivalent_wavevectors": 2, "frequency_cm-1": 58, "speed_km_per_s": 7.3, "lifetime_ps": 10, "percent_of_heat": 4.3}, {"branch": 1, "at": "q = (0, 0, 1/3)", "equivalent_wavevectors": 2, "frequency_cm-1": 32, "speed_km_per_s": 3.1, "lifetime_ps": 33, "percent_of_heat": 3.6}, {"branch": 2, "at": "q = (1/5, 1/13, 1/3)", "equivalent_wavevectors": 8, "frequency_cm-1": 54, "speed_km_per_s": 3.5, "lifetime_ps": 9.3, "percent_of_heat": 3.2}, {"branch": 2, "at": "q = (1/5, 1/13, 0)", "equivalent_wavevectors": 4, "frequency_cm-1": 37, "speed_km_per_s": 3.5, "lifetime_ps": 14, "percent_of_heat": 2.4}, {"branch": 3, "at": "q = (1/5, 0, 0)", "equivalent_wavevectors": 2, "frequency_cm-1": 36, "speed_km_per_s": 5.5, "lifetime_ps": 11, "percent_of_heat": 2.2}, {"branch": 2, "at": "q = (1/5, 0, 0)", "equivalent_wavevectors": 2, "frequency_cm-1": 23, "speed_km_per_s": 3.2, "lifetime_ps": 29, "percent_of_heat": 2.1}, {"branch": 2, "at": "q = (0, 1/13, 0)", "equivalent_wavevectors": 2, "frequency_cm-1": 29, "speed_km_per_s": 3.7, "lifetime_ps": 17, "percent_of_heat": 2.0}, {"branch": 2, "at": "q = (0, 1/13, 1/3)", "equivalent_wavevectors": 4, "frequency_cm-1": 48, "speed_km_per_s": 3.0, "lifetime_ps": 13, "percent_of_heat": 1.9}], "heat_capacity_weighted_anharmonic_linewidth_percent_of_frequency": 3.8, "cubic_forces_at_classical_thermal_displacements_percent_of_harmonic": 14, "four_phonon_percent_of_heat_carrying_phonons_scattering": 13, "tunnelling_percent_of_conductivity": 21}, "ground_state": {"method": "r²SCAN", "program": "dft", "energy_above_hull_meV_per_atom": 60, "magnetic_order": "none"}, "notes_on_the_results": {"notes": ["The conductivity would be 14% higher without four-phonon scattering, and 2% lower in the relaxation-time approximation.", "Our own correction for the longest sound waves, which phono3py's mesh samples poorly, gives 11% of the conductivity.", "The grains' walls are taken to scatter every phonon. The conductivity in grains includes 0.61 W/(m K) of tunnelling, which was calculated again with the walls' scattering added to the modes' widths. The values by axis within one grain include tunnelling.", "Tunnelling isn't calculated again for the mean values without four-phonon scattering and with one isotope of each element, but is held at 0.61 W/(m K).", "By the fitted force constants, the lowest optical mode at Γ is 62 cm⁻¹, moving the atoms mostly along c, with 56% of its kinetic energy on Y (35% on Y2 and 22% on Y1) and 39% on O (21% on O4); and the lowest mode of the waves that double the cell, at q = (0, 0, 1/2), is 46 cm⁻¹, moving the atoms mostly along a, with 66% of its kinetic energy on Y (35% on Y1 and 31% on Y2), 21% on O and 14% on Ca. A mode can be low because its atoms are heavy, so these shares needn't show which atom is held most loosely.", "A separate calculation of its harmonic spectrum, by frozen waves, found no imaginary mode at its own wavevectors."]}, "run_times": {"this_property": ["Drawing of randomly displaced supercells: 2 s on 4 vCPUs (AMD EPYC).", "r²SCAN single point, 54 runs: from 7 s (84 atoms, 4 k-points) to 26 s (140 atoms, 4 k-points) on 16 vCPUs, summing to 12 min.", "r²SCAN DFPT permittivity and Born charges with their ground state (28 atoms, 24 k-points, further k-points of its own for the field's response): 20 s on 16 vCPUs (AMD EPYC).", "phono3py and FourPhonon, phonon Boltzmann transport with three-phonon scattering and randomly sampled four-phonon processes, after a fit of force constants to given forces (28 atoms, 195 three-phonon q-points): 12 min on 16 vCPUs (AMD EPYC).", "Together these used 6.4 vCPU-hours."]}}